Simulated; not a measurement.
{"formula": "SrPd5Ge3", "space_group": "Cmcm", "property": "plasma frequency and Fermi velocity", "method": {"name": "r²SCAN", "program": "The DFT code and BoltzTraP2 26.3.1", "known_error": "In our tests on 28 metals, its plasma frequencies missed the measured ones by 13% in the median and were mostly too high, most of all in the magnets Fe and FeSn, at 1.7 and 2.6 times the measured."}, "notes": ["BoltzTraP2 interpolated the bands from 795 irreducible k-points. The sums over the Fermi surface are at 300 K, without spin–orbit coupling. The plasma frequency is Drude's, unscreened. All electrons are taken to have one mean free path λ, which isn't calculated. Correlations that make electrons heavier are left out."], "caution": "The crystal's structure or ground state is in some doubt; see the notes after the results.", "values": {"plasma_frequency_eV": 3.29, "rms_fermi_velocity_1e5_m_per_s": 4.41, "resistivity_times_mean_free_path_1e-16_ohm_m2": 21.5, "lowest_plasma_frequency_eV": 2.8, "highest_plasma_frequency_eV": 3.8, "resistivity_times_mean_free_path_along_best_axis_1e-16_ohm_m2": 17.5, "resistivity_times_mean_free_path_along_worst_axis_1e-16_ohm_m2": 27.9}, "structure": {"cell": {"a": 3.964, "b": 12.974, "c": 12.843}, "sites": [["Sr", "4c", 0, 0.1557, 0.25], ["Pd", "4a", 0, 0, 0], ["Pd", "8f", 0, 0.2003, 0.5704], ["Pd", "8f", 0, 0.4477, 0.1441], ["Ge", "4c", 0, 0.8871, 0.25], ["Ge", "8f", 0, 0.3821, 0.5399]], "relaxed_in": "r²SCAN", "starting_structure": "a calculated one from the Alexandria database"}, "ground_state": {"method": "r²SCAN", "program": "dft", "energy_above_hull_meV_per_atom": 27, "magnetic_order": "none"}, "notes_on_the_results": {"notes": ["The plasma frequency is 3.80 eV along a, 3.20 along c and 2.80 along b, with a root mean square of 3.29. On their own k-mesh, these sums have 0.39 states per eV and atom at the Fermi level.", "The resistivity times λ is 17.5 × 10⁻¹⁶ Ω m² along a, 21.5 along c and 27.9 along b, with a harmonic mean of 21.5.", "The remaining notes are on the crystal's structure and ground state.", "The crystal lies 27 meV per atom above another structure of this formula, one built by analogy with a form of CePd₅Ge₃, in space group Pnma."]}, "run_times": {"this_property": ["r²SCAN single point with band energies, 8 runs (18 atoms, 180 k-points): from 17 s (bands at 54 k-points) to 66 s (bands at 397 k-points) on 16 vCPUs (AMD EPYC), summing to 6.1 min.", "BoltzTraP2, band interpolation and Boltzmann transport, 4 runs (18 atoms, 8 bands): from 3 s (54 irreducible k-points) to 6 s (795 irreducible k-points) on 4 vCPUs (AMD EPYC), summing to 16 s.", "Together these used 98 vCPU-minutes."]}}